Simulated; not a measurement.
{"formula": "MgNiF4", "space_group": "I4_1md", "property": "lattice thermal conductivity", "of": {"temperature_K": 600}, "method": {"name": "the phonons' Boltzmann equation with three-phonon, four-phonon and isotope scattering but none by spins, and wave-like tunnelling between branches, on forces from r²SCAN+U", "program": "The DFT code, phono3py 4.13 and FourPhonon 1.3, with our own scripts for the force constants", "known_error": "In our test of r²SCAN near 300 K on 44 crystals that are bonded in three dimensions, it lay typically 13% above single crystals' measured values and 50% above polycrystals', and one in ten was off by a factor of 2. None of those was a metal or a magnet, or held hydrogen."}, "notes": ["The crystal is taken as perfectly ordered, and any mixing of its elements on one kind of site, as in a solid solution, would usually lower the conductivity, and greatly if their masses differ widely.", "The conductivity is a mean over directions, for the perfect lattice as it is at 0 K, whether or not that survives to this temperature.", "The force constants were fitted to the forces in 118 randomly displaced supercells, with Born charges found by perturbation theory with PBEsol+U, on the crystal as relaxed in that, with a U of 6.2 eV on Ni.", "The forces are those of the antiferromagnetic state that was calculated, at 0 K. Heat that the spins carry is left out, and so is their scattering of phonons. That scattering would lower the lattice's part, above all where the spins are disordered. In our test at 300 K, MnF₂, MnO and MnTe, and NiO and Fe₂O₃ with a U, came out at 0.7 to 1.4 times their measured conductivities, but Cr₂O₃ at 3.4 times.", "The strongest bonds set the cubic forces' share, which says little of a loosely held atom.", "The carriers' medians are weighted by the heat that each mode carries, and that of the free path needn't be the product of the other two. These medians follow whichever modes still carry the heat, so more scattering can raise them.", "Branches are counted from the lowest at each wavevector.", "The phonons' mesh has 686 wavevectors, and a listed mode's share of the heat is that of all its equivalent wavevectors together. The modes nearest Γ also stand for the longer waves that the mesh misses, so their shares, and those of the lowest frequencies, depend on the mesh.", "Tunnelling between branches is in the conductivity, and is left out of the shares of the heat and of the medians.", "An element's sites are numbered in the order in which the structure lists them.", "The heat capacity and the diffusivity too are the vibrations' alone.", "Wavevectors q are in the reciprocal axes of the conventional cell.", "The remaining notes are on the crystal's structure and ground state.", "In our tests on five chlorides and bromides, the gap in r²SCAN with a U was up to 1.5 eV too narrow. We have tested no fluoride, whose gap may be several eV too narrow.", "r²SCAN+U can choose the wrong magnetic order, or give one to a crystal that really has none."], "values": {"conductivity_W_per_m_K": 6.4, "conductivity_by_axis_W_per_m_K": {"a": 5.7, "b": 5.7, "c": 7.9}, "isotopically_pure_conductivity_W_per_m_K": 6.5, "conductivity_in_100_nm_grains_W_per_m_K": 5.5, "conductivity_by_axis_within_one_100_nm_grain_W_per_m_K": {"a": 4.9, "b": 4.9, "c": 6.7}, "frequency_below_which_heat_is_carried_in_100_nm_grains_cm-1": {"50%": 113, "90%": 268}, "percent_of_heat_by_the_lowest_three_branches_in_100_nm_grains": 55, "lattice_thermal_diffusivity_mm2_per_s": 1.8, "isochoric_heat_capacity_MJ_per_m3_K": 3.57, "heat_carriers": {"median_free_path_nm": 11, "median_speed_km_per_s": 3.3, "median_lifetime_ps": 3.0, "percent_of_heat_capacity_that_carries_half_the_heat": 2.3}, "frequency_below_which_heat_is_carried_cm-1": {"50%": 102, "90%": 257}, "percent_of_heat_by_frequency_cm-1": {"0 to 50": 15, "50 to 100": 34, "100 to 150": 24, "150 to 200": 10, "200 to 250": 6, "250 to 300": 5, "300 to 350": 2, "over 350": 3}, "percent_of_heat_by_branch": {"1": 29, "2": 20, "3": 13, "4": 7, "5": 3, "6": 4, "7 to 36": 24}, "modes_that_carry_the_most_heat": [{"branch": 3, "at": "q = (1/7, 0, 1/7)", "equivalent_wavevectors": 8, "frequency_cm-1": 74, "speed_km_per_s": 6.7, "lifetime_ps": 5.3, "percent_of_heat": 2.5}, {"branch": 2, "at": "q = (1/7, 0, 0)", "equivalent_wavevectors": 4, "frequency_cm-1": 26, "speed_km_per_s": 3.5, "lifetime_ps": 33, "percent_of_heat": 2.4}, {"branch": 1, "at": "q = (1/7, 0, 1/7)", "equivalent_wavevectors": 8, "frequency_cm-1": 32, "speed_km_per_s": 3.3, "lifetime_ps": 20, "percent_of_heat": 2.4}, {"branch": 3, "at": "q = (0, 0, 1/7)", "equivalent_wavevectors": 2, "frequency_cm-1": 56, "speed_km_per_s": 7.1, "lifetime_ps": 14, "percent_of_heat": 2.3}, {"branch": 1, "at": "q = (1/7, 0, 0)", "equivalent_wavevectors": 4, "frequency_cm-1": 16, "speed_km_per_s": 2.3, "lifetime_ps": 70, "percent_of_heat": 2.2}, {"branch": 2, "at": "q = (1/7, 0, 1/7)", "equivalent_wavevectors": 8, "frequency_cm-1": 44, "speed_km_per_s": 4.0, "lifetime_ps": 11, "percent_of_heat": 1.9}, {"branch": 3, "at": "q = (1/7, 0, 0)", "equivalent_wavevectors": 4, "frequency_cm-1": 54, "speed_km_per_s": 7.2, "lifetime_ps": 6.0, "percent_of_heat": 1.8}, {"branch": 1, "at": "q = (1/7, 1/7, 1/7)", "equivalent_wavevectors": 8, "frequency_cm-1": 44, "speed_km_per_s": 3.4, "lifetime_ps": 15, "percent_of_heat": 1.6}], "heat_capacity_weighted_anharmonic_linewidth_percent_of_frequency": 3.2, "cubic_forces_at_classical_thermal_displacements_percent_of_harmonic": 28, "four_phonon_percent_of_heat_carrying_phonons_scattering": 14, "tunnelling_percent_of_conductivity": 13}, "structure": {"cell": {"a": 6.57, "c": 6.117}, "sites": [["Mg", "4a", 0, 0, 0], ["Ni", "4a", 0, 0, 0.4972], ["F", "8b", 0, 0.196, 0.7504], ["F", "8b", 0, 0.1982, 0.2456]], "relaxed_in": "r²SCAN+U (U = 2.4 eV on Ni)", "starting_structure": "a calculated one from the Alexandria database"}, "ground_state": {"method": "r²SCAN+U", "program": "dft", "energy_above_hull_meV_per_atom": 1, "magnetic_order": "antiferromagnetic"}, "notes_on_the_results": {"notes": ["The conductivity would be 15% higher without four-phonon scattering, and unchanged in the relaxation-time approximation.", "Our own correction for the longest sound waves, which phono3py's mesh samples poorly, gives 8% of the conductivity.", "The grains' walls are taken to scatter every phonon. The conductivity in grains includes 0.84 W/(m K) of tunnelling, which was calculated again with the walls' scattering added to the modes' widths. The values by axis within one grain include tunnelling.", "Tunnelling isn't calculated again for the mean values without four-phonon scattering and with one isotope of each element, but is held at 0.84 W/(m K).", "By the fitted force constants, the lowest optical mode at Γ is 73 cm⁻¹, moving the atoms mostly perpendicular to c, with 100% of its kinetic energy on F (51% on F1 and 49% on F2); and the lowest mode of the waves that double the cell, at the zone-boundary point q = (0, 0, 1), is 99 cm⁻¹, moving the atoms mostly perpendicular to c, with 51% of its kinetic energy on Ni, 31% on F (16% on F1 and 15% on F2) and 18% on Mg. A mode can be low because its atoms are heavy, so these shares needn't show which atom is held most loosely.", "A separate calculation of its harmonic spectrum, by frozen waves, found no imaginary mode at its own wavevectors."]}, "run_times": {"this_property": ["Drawing of randomly displaced supercells: 1 s on 4 vCPUs (AMD EPYC).", "r²SCAN+U single point, 106 runs (spin-polarised): from 9 s (36 atoms, 12 k-points) to 22 s (60 atoms, 9 k-points) on 16 vCPUs (AMD EPYC), summing to 27 min.", "r²SCAN+U single point, 16 runs (36 atoms, spin-polarised): from 17 s to 33 s (both of those: 2×2×2 k-mesh) on 4 vCPUs (AMD EPYC), summing to 6.5 min.", "PBEsol+U single point, 2 runs (12 atoms, spin-polarised): 12 s (4×4×4 k-mesh) and 20 s (256 k-points) on 4 vCPUs (AMD EPYC).", "PBEsol+U relaxation (12 atoms, 4×4×4 k-mesh, spin-polarised, 5 steps): 20 s on 4 vCPUs (AMD EPYC).", "PBEsol+U single point with band energies (12 atoms, 256 k-points, bands at 95 k-points, spin-polarised): 15 s on 16 vCPUs (AMD EPYC).", "PBEsol+U single point with band energies (12 atoms, 256 k-points, bands at 17 k-points, spin-polarised): 33 s on 4 vCPUs (AMD EPYC).", "PBEsol+U DFPT permittivity and Born charges with their ground state (12 atoms, 4×4×4 k-mesh, further k-points of its own for the field's response, spin-polarised): 19 s on 16 vCPUs (AMD EPYC).", "phono3py and FourPhonon, phonon Boltzmann transport with three-phonon scattering and randomly sampled four-phonon processes, after a fit of force constants to given forces (12 atoms, 686 three-phonon q-points): 2.6 min on 16 vCPUs (AMD EPYC).", "Together these used 8.6 vCPU-hours."]}}